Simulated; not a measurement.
{"formula": "EuTl3", "space_group": "P6_3/mmc", "property": "Bader charges", "method": {"name": "r²SCAN, with Bader's analysis of the density", "program": "our DFT code", "known_error": "In our tests on over 100 crystals, our DFT code's and VASP's mean charges of an element differed by 0.01 e in the median, and by about 0.3 e at most, in perchlorates, where our DFT code's match a calculation with all the electrons."}, "notes": ["A Bader charge is not an oxidation state: in a salt it's usually smaller, and in an alloy it also counts how the atoms share the space.", "Our own script averages the atoms' charges, and gives any maximum of the density on a bond between two like atoms of a non-metal or metalloid to those atoms.", "Electrons between the atoms, as in an electride, count as an atom's unless the density has a maximum there.", "The values leave out spin–orbit coupling.", "The remaining notes are on the crystal's structure and ground state.", "A real form can lie above another if it is made at high pressure or temperature. DFT can also misrank two forms, as r²SCAN puts rutile above anatase, and hcp Co above bcc.", "r²SCAN puts Eu's filled 4f levels too high, which narrows the gap of a compound of divalent Eu or closes it, and its volume can be 5% too small.", "r²SCAN can choose the wrong magnetic order in a metal."], "caution": "The crystal's structure or ground state is in some doubt; see the notes after the results.", "structure": {"cell": {"a": 7.062, "c": 5.314}, "sites": [["Eu", "2c", "1/3", "2/3", 0.25], ["Tl", "6h", 0.838, 0.676, 0.25]], "relaxed_in": "r²SCAN", "starting_structure": "a calculated one from the Materials Project"}, "values": {"mean_charges_e": {"Eu": 1.25, "Tl": -0.42}, "mean_basin_volumes_Å3": {"Eu": 22.0, "Tl": 30.9}}, "ground_state": {"method": "r²SCAN", "program": "our DFT code", "energy_above_hull_meV_per_atom": 8, "magnetic_order": "antiferromagnetic"}, "notes_on_the_results": {"notes": ["The remaining notes are on the crystal's structure and ground state.", "The crystal lies 8 meV per atom above another structure of this formula, one from the Materials Project in space group Pm-3m.", "In its magnetic order, a distortion strains the crystal by up to 0.2% and shifts atoms by up to 0.01 Å, which is averaged out in the structure that is given."]}, "run_times": {"this_property": ["Our DFT code, r²SCAN single point with Bader charges (16 atoms, 216 k-points, spin-polarised): 58 s on 16 vCPUs (AMD EPYC)."]}}